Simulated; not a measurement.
{"material": "amorphous Ta₉₁W₉ oxide", "family": "optical oxide films and glasses", "design": {"base": "Ta", "second": "W", "second_percent": 9, "third": null, "third_percent": 0, "fourth": null, "fourth_percent": 0}, "nominal_atomic_percent": {"O": 71.79, "Ta": 25.67, "W": 2.54}, "method": "One cell of this glass, which learned potentials quenched from the melt and DFT then relaxed. One cell's values scatter about the glass's. Springs kept the hot anions from pairing. So fast a quench leaves more disorder than a real glass has, and the composition may really crystallise or unmix. VASP then calculated the cells in r²SCAN+rVV10 at one k-point, without spin. A cell counts as relaxed if no force is over 0.15 eV/Å. A learned potential proposes how the ions follow a strain or a field, and directions in which it slides are pinned. That can leave one cell's modulus a fifth too high. The moduli are Voigt's averages, an upper bound. Neighbours are counted within 1.32 times the cation's usual distance to its three nearest anions, and their means are over the cations. The mean bond length averages each kind of bond's median. The formation energy is from the elements' crystals and molecules, whose runs had their own cutoff and k-meshes, with no correction. The electrons' responses are plain r²SCAN's. The spectrum is of independent electrons on a finer mesh, with the empty bands raised by HSE06's shift. Tauc's line is fitted where α is 30,000 to 200,000 per cm, and no gap is given where it ends well below the cells' lowest transitions. The index is at 633 nm, from ε∞ in a finite field, with that spectrum's dispersion.", "check_against_measurements": {"summary": "Against measurements on dense films and bulk glasses of oxides and oxynitrides, this method's mean error, and its root-mean-square error in a change, were: density 1% low and 5% (45 cases); Young's modulus 18% low and 21% (29 cases); index 1% high and 3% (34 cases); dielectric constant κ 3% low and 37% (76 cases); Tauc gap 13% low and 23% (31 cases, and 1 with no value). Over amorphous materials of all sorts, they were 1% high and 2% for 50 bond lengths, and 1% high and 13% for 53 coordination numbers. No formation energy or thermal conductivity was compared.", "properties": {"density": {"bar": "met", "least_change_taken_as_resolved": "12%"}, "Young's modulus": {"bar": "missed, with an error in a change of 21% (23% among films), against a bar of 11% and 64% for predicting no change", "least_change_taken_as_resolved": "26%"}, "refractive index": {"bar": "missed, with an error in a change of 4.1% among films, against a bar of 3.5% and 19% for predicting no change", "least_change_taken_as_resolved": "7%"}, "dielectric constant κ": {"bar": "missed, with an error in a change of 37% (45% among films), against a bar of 15% and 90% for predicting no change", "least_change_taken_as_resolved": "57%"}, "Tauc gap": {"bar": "missed, with an error in a change of 23%, against a bar of 9% and 39% for predicting no change", "least_change_taken_as_resolved": "26%"}, "mean bond length": {"bar": "missed, with an error in a change of 2.7% among films, against a bar of 2% and 22% for predicting no change", "least_change_taken_as_resolved": "4%"}, "mean coordination number": {"bar": "missed, with an error in a change of 13% (15% among films), against a bar of 10% and 69% for predicting no change", "least_change_taken_as_resolved": "17%"}}}, "atoms_in_the_cell": {"O": 71, "Ta": 26, "W": 2}, "density_g_per_cm3": 7.343, "youngs_modulus_gpa": 90.793, "mean_coordination": 5.75, "mean_bond_length_angstrom": 1.956, "formation_energy_ev_per_atom": -2.955, "static_dielectric_constant": 19.13, "refractive_index": 2.099, "tauc_gap_ev": 4.539, "bulk_modulus_gpa": 67.632, "shear_modulus_gpa": 35.57, "electronic_dielectric_constant": 4.211, "hse06_gap_between_levels_at_gamma_ev": 4.45, "failures": [], "structure_from_the_learned_potential": {"cubic_cell_side_angstrom": 11.259, "positions_angstrom": {"O": [[1.548, 1.919, 4.35], [2.263, 8.951, 0.737], [2.746, 10.751, 5.779], [7.28, 10.718, 6.701], [2.671, 3.828, 2.455], [6.506, 6.233, 6.444], [9.718, 8.001, 0.866], [8.325, 2.974, 10.831], [0.427, 8.004, 2.589], [10.918, 0.508, 5.392], [5.064, 10.971, 2.763], [9.604, 0.881, 9.658], [0.746, 6.783, 10.964], [5.421, 1.045, 5.705], [11.128, 10.071, 11.253], [8.558, 9.664, 10.329], [10.348, 8.448, 8.702], [6.399, 3.644, 1.406], [4.982, 9.395, 4.903], [0.22, 10.887, 2.682], [3.03, 0.903, 9.371], [5.471, 4.823, 8.309], [2.425, 9.127, 7.569], [2.534, 0.506, 0.941], [2.886, 7.707, 5.134], [0.739, 5.185, 3.986], [2.696, 10.342, 3.2], [9.099, 3.401, 2.544], [9.337, 6.939, 3.889], [7.245, 2.103, 3.346], [4.688, 2.521, 3.259], [6.54, 11.24, 9.389], [1.089, 3.978, 6.406], [7.44, 7.343, 8.806], [7.3, 9.602, 1.659], [10.346, 2.446, 7.528], [6.821, 7.75, 3.947], [4.099, 2.645, 0.309], [8.171, 4.276, 8.343], [0.71, 9.489, 4.957], [9.141, 4.878, 5.593], [0.153, 7.061, 5.597], [6.367, 8.603, 10.826], [8.78, 7.344, 6.479], [0.622, 1.515, 10.816], [10.733, 5.68, 7.645], [9.265, 6.422, 10.097], [7.346, 4.893, 3.956], [9.308, 0.948, 1.252], [9.425, 9.552, 4.615], [0.761, 10.724, 8.784], [1.753, 1.384, 7.103], [7.646, 1.932, 8.097], [7.214, 10.835, 4.15], [9.643, 10.658, 7.389], [8.633, 1.621, 5.322], [6.819, 0.923, 0.84], [4.704, 7.971, 7.312], [4.792, 8.496, 1.845], [4.862, 6.762, 9.991], [10.545, 3.921, 9.894], [0.236, 4.56, 1.431], [4.497, 5.601, 1.365], [5.284, 2.293, 7.963], [2.001, 3.818, 10.565], [7.102, 6.59, 0.766], [10.609, 3.245, 4.668], [0.316, 2.146, 2.021], [4.424, 10.743, 7.737], [6.829, 3.442, 5.884], [4.801, 10.547, 0.115]], "Ta": [[2.472, 1.851, 10.808], [6.677, 10.555, 11.116], [8.541, 3.352, 4.352], [8.272, 7.772, 10.961], [11.072, 0.591, 1.089], [1.325, 11.09, 4.281], [9.24, 2.686, 9.127], [5.993, 0.478, 7.62], [4.536, 3.701, 1.743], [0.508, 4.848, 10.945], [0.999, 3.499, 3.129], [5.322, 7.108, 0.522], [11.082, 5.177, 5.696], [0.383, 8.334, 0.753], [10.203, 10.377, 9.134], [7.898, 2.447, 1.302], [3.496, 10.163, 1.487], [8.87, 11.039, 5.643], [7.773, 6.43, 4.956], [9.461, 6.909, 8.169], [10.74, 8.166, 4.252], [5.785, 6.726, 8.172], [2.435, 11.001, 7.837], [5.748, 1.102, 3.927], [6.316, 9.407, 3.228], [0.357, 2.18, 6.183]], "W": [[3.649, 8.915, 6.035], [6.623, 3.528, 7.612]]}}, "structure_relaxed_by_dft": {"cubic_cell_side_angstrom": 11.197, "positions_angstrom": {"O": [[1.516, 1.921, 4.225], [2.38, 8.812, 0.827], [2.833, 10.663, 5.778], [7.305, 10.829, 6.757], [2.627, 4.06, 2.678], [6.534, 5.708, 6.602], [9.733, 7.94, 0.878], [8.041, 2.879, 10.585], [0.474, 8.009, 2.654], [10.759, 0.495, 5.272], [5.105, 10.921, 2.734], [9.439, 0.69, 9.338], [0.802, 6.795, 10.909], [5.346, 0.979, 5.656], [11.139, 9.992, 0.038], [8.542, 9.757, 10.405], [9.737, 8.116, 9.108], [6.241, 3.619, 1.344], [5.045, 9.368, 4.878], [0.267, 10.977, 2.707], [2.836, 1.148, 9.216], [5.312, 4.798, 8.478], [2.628, 9.059, 7.6], [2.441, 0.37, 0.717], [2.944, 7.663, 5.101], [0.541, 5.247, 3.866], [2.733, 10.406, 3.185], [8.951, 3.561, 2.365], [9.545, 6.71, 4.277], [7.241, 2.104, 3.23], [4.643, 2.521, 3.274], [6.524, 0.186, 9.381], [0.966, 3.997, 6.119], [7.364, 6.96, 9.055], [7.369, 9.576, 1.719], [10.195, 2.444, 7.373], [6.977, 7.75, 4.145], [3.78, 2.719, 0.445], [8.207, 4.434, 8.206], [0.746, 9.524, 5.03], [9.146, 4.658, 5.636], [0.332, 7.189, 5.776], [6.489, 8.572, 10.795], [8.711, 7.073, 6.727], [0.444, 1.338, 10.496], [10.84, 5.568, 7.694], [9.47, 6.003, 10.307], [7.366, 4.951, 3.927], [9.399, 1.169, 1.199], [9.35, 9.437, 4.496], [0.744, 10.431, 8.678], [1.577, 1.267, 6.911], [7.512, 2.161, 7.891], [7.241, 10.835, 4.163], [9.652, 10.215, 7.208], [8.55, 1.638, 5.283], [6.825, 0.887, 0.922], [4.903, 7.859, 7.177], [4.939, 8.446, 1.988], [4.722, 6.912, 10.047], [10.375, 3.669, 9.8], [0.033, 4.567, 1.396], [4.523, 5.654, 1.412], [5.2, 2.52, 7.661], [1.667, 3.893, 10.434], [7.192, 6.555, 0.741], [10.503, 3.008, 4.288], [0.888, 2.191, 1.59], [4.414, 10.854, 7.823], [6.725, 3.337, 5.637], [4.838, 10.408, 0.096]], "Ta": [[2.185, 2.01, 10.701], [6.741, 10.549, 11.037], [8.502, 3.312, 4.226], [8.395, 7.776, 10.799], [11.102, 0.583, 1.017], [1.409, 11.134, 4.291], [9.111, 2.51, 9.003], [5.963, 0.679, 7.574], [4.399, 3.756, 1.819], [0.128, 4.954, 10.827], [0.883, 3.549, 2.98], [5.43, 7.127, 0.638], [10.972, 5.406, 5.596], [0.485, 8.297, 0.797], [10.104, 10.094, 8.98], [7.797, 2.524, 1.205], [3.509, 10.199, 1.432], [8.823, 10.983, 5.545], [7.79, 6.336, 5.098], [9.247, 6.195, 8.319], [10.803, 8.219, 4.328], [5.637, 6.64, 8.397], [2.425, 10.969, 7.799], [5.747, 1.111, 3.893], [6.371, 9.327, 3.239], [0.242, 2.226, 6.019]], "W": [[3.727, 8.856, 6.019], [6.529, 3.781, 7.337]]}}, "run_times": ["melt and quench on the learned potential PET-MAD-S 1.6 (with VASP's single points, to correct its pressure), 6 runs (99 to 103 atoms): 4,504 to 9,503 s each on 4 vCPUs (AMD EPYC, Intel Xeon).", "r²SCAN+rVV10 relaxation in VASP, 6 runs (99 to 103 atoms): 694 to 1,846 s each on 16 vCPUs (AMD EPYC).", "r²SCAN response to a field in VASP, 4 runs (99 to 103 atoms): 3,461 to 5,263 s each on 16 vCPUs (AMD EPYC).", "r²SCAN+rVV10 force constants in VASP, 4 runs (99 to 103 atoms): 718 to 1,386 s each on 16 vCPUs (AMD EPYC).", "r²SCAN+rVV10 elastic constants in VASP, 6 runs (99 to 103 atoms): 1,139 to 4,936 s each on 16 vCPUs (AMD EPYC, Intel Xeon).", "HSE06 levels in VASP, 4 runs (99 to 103 atoms): 262 to 632 s each on 16 vCPUs (AMD EPYC, Intel Xeon).", "r²SCAN optical spectrum in VASP, 4 runs (99 to 103 atoms): 695 to 1,998 s each on 16 vCPUs (AMD EPYC).", "r²SCAN response to a field in VASP (again, by damped steps, as the Born charges had missed their sum rule), 2 runs (99 to 103 atoms): 3,632 to 6,047 s each on 16 vCPUs (AMD EPYC, Intel Xeon)."]}